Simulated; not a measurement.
{"formula": "Na2PbPuCl8", "space_group": "P2/m", "property": "magnetic ground state among collinear orders", "method": {"name": "r²SCAN+rVV10", "program": "dft", "known_error": "On compounds of Ce, Yb and the actinides in our tests, it told rightly whether a magnet has a net moment or is an antiferromagnet in 29 of 41, and gave moments to 30 of 43 that have no magnetic order."}, "notes": ["The moments are spins alone, and a site's is that within a sphere whose radius is about 0.4 of its atom's shortest bond.", "The values with spin–orbit coupling rest on a further run, with no atom moved and the spins started along c. All the others leave it out. A small change in an actinide's spin doesn't show that the coupling matters little.", "A partly filled 5f shell has several states in r²SCAN, and a calculation can end in one that is up to 0.1 eV per atom above the lowest, with another gap and another ranking of the magnetic orders.", "The moments on plutonium are the spins alone, without the orbital moment, which opposes the spin and is usually as large or larger. The real moments on plutonium, and their order, may be quite different, or they may vanish.", "r²SCAN puts the filled 5f levels of plutonium too high and the empty ones too low, so the real gap may be much wider than r²SCAN's, as it was by 1.5 to 2 eV in our tests of three dioxides."], "caution": "Some of these results are doubtful; see the notes after them.", "values": {"magnetic_order": "ferromagnetic", "kind_of_order_is_decided_in_this_method": false, "net_moment_μB_per_formula_unit": 4.0, "magnetisation_T": 0.14, "site_moments_μB": {"Pu": 3.88}, "with_spin_orbit": {"sizes_of_spin_moments_μB": {"Pu": 3.69}, "net_spin_moment_μB_per_formula_unit": 3.86}, "without_it_on_the_same_k_points": {"sizes_of_spin_moments_μB": {"Pu": 3.88}, "net_spin_moment_μB_per_formula_unit": 4.0}, "list_of_orders": [{"order": "spins opposed in none of the Pu–Pu pairs at 6.31 Å, none at 6.36 Å and all at 8.44 Å", "energy_meV_per_magnetic_atom": -0.4}, {"order": "spins opposed in all of the Pu–Pu pairs at 6.31 Å, all at 6.36 Å and all at 8.44 Å", "energy_meV_per_magnetic_atom": -0.4}, {"order": "spins opposed in none of the Pu–Pu pairs at 6.31 Å, all at 6.36 Å and all at 8.44 Å", "energy_meV_per_magnetic_atom": -0.3}, {"order": "spins opposed in all of the Pu–Pu pairs at 6.31 Å, none at 6.36 Å and all at 8.44 Å", "energy_meV_per_magnetic_atom": -0.2}, {"order": "parallel spins", "energy_meV_per_magnetic_atom": 0}]}, "structure": {"cell": {"a": 6.312, "b": 8.443, "c": 6.357, "beta": 91.87}, "sites": [["Na", "2i", 0, 0.2418, 0], ["Pb", "1g", 0.5, 0, 0.5], ["Pu", "1h", 0.5, 0.5, 0.5], ["Cl", "2m", 0.2395, 0, 0.143], ["Cl", "2n", 0.2468, 0.5, 0.17], ["Cl", "4o", 0.261, 0.2769, 0.6507]], "relaxed_in": "r²SCAN+rVV10", "starting_structure": "a calculated one from the Alexandria database"}, "ground_state": {"method": "r²SCAN+rVV10", "program": "dft", "energy_above_hull_meV_per_atom": 51}, "notes_on_the_results": {"notes": ["A run with spin–orbit coupling can settle in several states, so it was started both afresh and from the saved density of a run without the coupling. The start from the density gives the values with the coupling, since it ended 16 meV per Pu atom below the fresh start, which had a gap of 0.50 eV. These starts can't rule out a still lower state. Each run that read the density was on the DFT code, and its time includes a repeat of the run that saved it.", "By their coarse meshes of k-points, the list's energies can be several meV off.", "The lowest orders that were compared lie within 1 meV per magnetic atom of each other, so in this method the crystal would order only below about 10 K, if at all, unless other pairs of spins couple more strongly.", "The magnetic order is undecided, since the lowest states are too close to rank with confidence. One of them has opposed spins and no net moment, and the values are for another.", "No state is clearly lower than this one, of those found from eight collinear starts. The list's distances and energies, per Pu, are from rougher runs with fewer k-points, on the structure relaxed from parallel spins. With the full k-points, and relaxed only where that promised a gain, the best other state lies 0.2 meV per Pu lower. That is so slight that parallel spins are shown by convention. The list leaves out further states, from −0.2 up."]}}